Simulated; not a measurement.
{"formula": "Tl2CeScTe4", "space_group": "P2/m", "property": "effective masses", "method": {"name": "r²SCAN+rVV10 without spin–orbit coupling or phonons, as the bare bands' conductivity masses, averaged over each edge's carriers at 300 K", "program": "The DFT code and BoltzTraP2 26.3.1", "known_error": "We have no test on magnets or on f bands, whose masses depend strongly on the functional."}, "notes": ["A carrier's mass is the harmonic mean over directions.", "The distance to the next band is the least at one k-point, among the states within 0.1 eV of the edge.", "Spin–orbit coupling on its heavy atoms can change the masses markedly.", "The moments are held in their order, which a real crystal may have lost at 300 K. Another order, even of nearly the same energy, can halve or double a heavy mass.", "The remaining notes are on the crystal's structure and ground state.", "r²SCAN leaves the 4f electron of trivalent Ce at the Fermi level, which can make an insulator a metal. A partly filled 4f shell has several states in r²SCAN, and a calculation can end in one that is up to 0.1 eV per atom above the lowest.", "Beside the open 4f shell of trivalent Ce, Eu or Yb, the gap in r²SCAN+rVV10 usually opens at the 4f levels, and was 4 to 8 times too narrow in our tests on five oxides.", "r²SCAN+rVV10 can choose the wrong magnetic order, or give one to a crystal that really has none."], "caution": "Some of these results are doubtful; see the notes after them.", "values": {"electron_mass_mₑ": 1.0, "electron_masses_by_direction_mₑ": {"along a": 0.58, "along b": 0.8, "normal to the ab plane": 38}, "electron_density_of_states_mass_mₑ": 1.7, "effective_density_of_conduction_states_at_300_K_per_cm3": 5.5e+19, "distance_to_the_next_conduction_band_of_its_spin_eV": 0.09, "hole_mass_mₑ": 1.8, "hole_masses_by_direction_mₑ": {"at 2° from the normal to the ab plane": 1.3, "at 2° from a": 2.2, "along b": 2.3}, "hole_density_of_states_mass_mₑ": 0.93, "effective_density_of_valence_states_at_300_K_per_cm3": 2.3e+19, "distance_to_the_next_valence_band_of_its_spin_eV": 0.05}, "structure": {"cell": {"a": 7.669, "b": 4.402, "c": 8.42, "beta": 107.32}, "sites": [["Tl", "1a", 0, 0, 0], ["Tl", "1e", 0.5, 0.5, 0], ["Ce", "1f", 0, 0.5, 0.5], ["Sc", "1g", 0.5, 0, 0.5], ["Te", "2m", 0.2583, 0, 0.7183], ["Te", "2n", 0.2817, 0.5, 0.2913]], "relaxed_in": "r²SCAN+rVV10", "starting_structure": "a calculated one from the Alexandria database"}, "ground_state": {"method": "r²SCAN+rVV10", "program": "dft", "energy_above_hull_meV_per_atom": 21, "magnetic_order": "antiferromagnetic"}, "notes_on_the_results": {"notes": ["The conduction band may be cerium's 4f, which r²SCAN misplaces.", "The magnetic cell is twice as large as the crystal's primitive cell. That folds the bands, so the next band can be the same one, brought from another wavevector."]}, "run_times": {"this_property": ["r²SCAN+rVV10 single point with band energies, 6 runs (16 atoms, 75 k-points, spin-polarised): from 86 s (bands at 37 k-points) to 16 min (bands at 320 k-points) on 16 vCPUs (Intel Xeon), summing to 41 min.", "BoltzTraP2, band interpolation and Boltzmann transport (16 atoms, 16 bands, 688 irreducible k-points): 23 s on 4 vCPUs (AMD EPYC).", "Together these used 11 vCPU-hours."]}}